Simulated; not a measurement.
{"formula": "CsAgZnCl4", "space_group": "P2_1/m", "property": "orbital make-up of the electronic states", "method": {"name": "r²SCAN+rVV10, with Löwdin's projections of the states", "program": "our DFT code", "known_error": "In our tests on 61 crystals, our DFT code and VASP agreed within 0.05 eV on a centre and 1 point on a share nine times in ten, but another choice of orbitals often changes a share by 10 to 60% of itself, and typically moves a centre by 0.1 eV, or by 0.3 for an early metal's d and 0.7 for a metal's p."}, "notes": ["Our DFT code projects the states on free atoms' orbitals, made orthogonal by Löwdin's method, and our own script averages over energy, so counts and shares are approximate.", "A shell's centre is the mean energy of the middle 80% of its filled states, over all its element's atoms, and its marks are the means around their 10% and 90% points. Its count includes its share of the bonds, so a formally empty shell has one too.", "In our tests against measurement (in arXiv:1505.05245 and arXiv:2007.11150), r²SCAN put the d states of Zn and Cd 1.6 to 3.2 eV too high.", "Energies are from the valence-band top, and states are counted down to −12 eV, or −17 for Cs 5p, Zn 3d and Cl 3p. A shell may have gaps between its marks, so its centre is a mean and needn't be a level. Weight in a distant band can pull a mark far out, and the centre too.", "The shares of the highest filled and the lowest empty state are means over any states that are degenerate with them. Those within 0.3 eV can differ, since a flatter band nearby can outweigh that state.", "The empty d shell of Cs isn't projected on, so the other atoms' shares take in part of that weight.", "These states are calculated without spin–orbit coupling, which would split Cs 5p.", "The remaining notes are on the crystal's structure and ground state.", "r²SCAN+rVV10 puts Cu's and Ag's filled d levels too high, so such a compound's gap is typically 1 to 2 eV too narrow, and can close."], "caution": "Some of these results are doubtful; see the notes after them.", "values": {"filled_shells": {"Cs 5p": {"electrons_per_atom": 6.0, "centre_eV": -6.94, "lower_mark_eV": -7.1, "upper_mark_eV": -6.5}, "Ag 4d": {"electrons_per_atom": 9.9, "centre_eV": -1.5, "lower_mark_eV": -3.0, "upper_mark_eV": -0.3}, "Zn 3d": {"electrons_per_atom": 10.0, "centre_eV": -5.77, "lower_mark_eV": -5.9, "upper_mark_eV": -4.4}, "Cl 3p": {"electrons_per_atom": 5.7, "centre_eV": -2.29, "lower_mark_eV": -4.3, "upper_mark_eV": -0.7}}, "shares_within_0.3_eV_of_the_valence_band_top_percent": {"Ag 4d": 51, "Cl 3p": 47, "Zn 3d": 1, "the rest": 1}, "shares_within_0.3_eV_of_the_conduction_band_bottom_percent": {"Cl 3p": 11, "the rest": 89}, "shares_of_the_highest_filled_state_percent": {"Cl 3p": 55, "Ag 4d": 44, "Zn 3d": 1}, "shares_of_the_lowest_empty_state_percent": {"Cl 3p": 8, "the rest": 92}}, "structure": {"cell": {"a": 5.999, "b": 7.106, "c": 9.524, "beta": 111.19}, "sites": [["Cs", "2e", 0.1739, 0.25, 0.4072], ["Ag", "2e", 0.3518, 0.25, 0.9863], ["Zn", "2e", 0.6709, 0.25, 0.8047], ["Cl", "2e", 0.7953, 0.25, 0.6099], ["Cl", "2e", 0.9577, 0.25, 0.0324], ["Cl", "4f", 0.418, -0.0001, 0.7827]], "relaxed_in": "r²SCAN+rVV10", "starting_structure": "a calculated one from the Alexandria database"}, "ground_state": {"method": "r²SCAN+rVV10", "program": "our DFT code", "energy_above_hull_meV_per_atom": 19, "magnetic_order": "none"}, "notes_on_the_results": {"notes": ["The highest energy at which Cs 5p holds most of the states is −6.80 eV, and the next band begins 0.85 eV above that.", "The rest of the states lies in shells that aren't named, such as most elements' outer s, or in no orbital, as between the atoms. At the conduction-band bottom it is so large that the named shells are a poor description. Most metals' empty p shells aren't projected on, so their neighbours' counts and shares take in part of that weight."]}, "run_times": {"this_property": ["Our DFT code, r²SCAN+rVV10 single point with density of states (14 atoms, 60 k-points, 560-point k-mesh for the density of states): 52 s on 16 vCPUs (Intel Xeon)."]}}